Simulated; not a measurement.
{"formula": "CaLa3Cu4", "space_group": "P4/mmm", "property": "plasma frequency and Fermi velocity", "method": {"name": "r²SCAN", "program": "The DFT code and BoltzTraP2 26.3.1", "known_error": "In our tests on 28 metals, its plasma frequencies missed the measured ones by 13% in the median and were mostly too high, most of all in the magnets Fe and FeSn, at 1.7 and 2.6 times the measured."}, "notes": ["BoltzTraP2 interpolated the bands from 1729 irreducible k-points. The sums over the Fermi surface are at 300 K, without spin–orbit coupling. The plasma frequency is Drude's, unscreened. All electrons are taken to have one mean free path λ, which isn't calculated. Correlations that make electrons heavier are left out."], "structure": {"cell": {"a": 5.126, "c": 7.221}, "sites": [["Ca", "1a", 0, 0, 0], ["La", "1b", 0, 0, 0.5], ["La", "1c", 0.5, 0.5, 0], ["La", "1d", 0.5, 0.5, 0.5], ["Cu", "4i", 0, 0.5, 0.2534]], "relaxed_in": "r²SCAN", "starting_structure": "a calculated one from the Alexandria database"}, "values": {"plasma_frequency_eV": 3.94, "rms_fermi_velocity_1e5_m_per_s": 4.07, "resistivity_times_mean_free_path_1e-16_ohm_m2": 13.9, "lowest_plasma_frequency_eV": 3.9, "highest_plasma_frequency_eV": 3.96, "resistivity_times_mean_free_path_along_best_axis_1e-16_ohm_m2": 13.3, "resistivity_times_mean_free_path_along_worst_axis_1e-16_ohm_m2": 14.1}, "ground_state": {"method": "r²SCAN", "program": "dft", "energy_above_hull_meV_per_atom": 56, "magnetic_order": "none"}, "notes_on_the_results": {"notes": ["The plasma frequency is 3.96 eV in the ab plane and 3.90 along c, with a root mean square of 3.94. On their own k-mesh, these sums have 0.85 states per eV and atom at the Fermi level.", "The resistivity times λ is 14.1 × 10⁻¹⁶ Ω m² in the ab plane and 13.3 along c, with a harmonic mean of 13.9."]}, "run_times": {"this_property": ["r²SCAN single point with band energies, 2 runs (8 atoms, 256 k-points): 32 s (bands at 50 k-points) and 51 s (bands at 120 k-points) on 4 vCPUs (Intel Xeon).", "r²SCAN single point with band energies, 8 runs (8 atoms, 256 k-points): from 19 s (bands at 320 k-points) to 76 s (bands at 864 k-points) on 16 vCPUs (Intel Xeon), summing to 4.9 min.", "BoltzTraP2, band interpolation and Boltzmann transport, 5 runs (8 atoms, 6 bands): from 4 s (50 irreducible k-points) to 25 s (1,729 irreducible k-points) on 4 vCPUs (AMD EPYC), summing to 46 s.", "Together these used 88 vCPU-minutes."]}}